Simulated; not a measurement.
{"formula": "C5H4NO3PSn", "space_group": "P2_1/c", "property": "refractive index and optical absorption", "method": {"name": "r²SCAN+rVV10 by independent particles, moved to HSE06's gap, without excitons, local fields, phonons or spin–orbit coupling", "program": "dft", "known_error": "In our tests on 54 crystals with direct gaps over 1.2 eV, it missed the refractive index measured below the gap by 3% on average, while Abbe numbers were about a quarter too high, and absorption near the edge was often only half the measured."}, "notes": ["Local fields, which are strong in a molecule or a molecular ion, would lower the index most along its bonds, and can halve the birefringence, though they hardly changed a carbonate's.", "The onsets share the error of HSE06's gap. In our tests on 150 semiconductors to which it gave 1 to 4 eV, HSE06 missed the measured gap by 0.3 eV on average, and was up to about 1 eV too narrow in ionic ones.", "Coordinates of k are in the reciprocal axes of the conventional cell.", "The remaining notes are on the crystal's structure and ground state.", "The gap in r²SCAN+rVV10 is typically 20 to 30% too narrow, by our tests."], "values": {"refractive_index_at_long_wavelengths": 1.8, "electronic_permittivity": 3.22, "refractive_index_at_589_nm": 1.84, "refractive_index_at_589_nm_by_polarisation": {"at 42° from a": 1.71, "along b": 1.89, "at 38° from c": 1.92}, "birefringence_at_long_wavelengths": 0.201, "birefringence_at_589_nm": 0.219, "abbe_number": 24, "onset_of_direct_absorption_at_1_per_μm_eV": 3.98, "onset_above_band_gap_eV": 0.09, "onset_of_direct_absorption_at_10_per_μm_eV": 5.23, "direct_absorption_at_589_nm_per_μm": 0, "efficiency_of_an_ideal_solar_cell_0.5_μm_thick_by_direct_absorption_percent": 0.0}, "structure": {"cell": {"a": 4.932, "b": 10.772, "c": 13.93, "beta": 93.43}, "sites": [["N", "4e", 0.0938, 0.1105, 0.2534], ["H", "4e", 0.0234, 0.7155, 0.7936], ["H", "4e", 0.2453, 0.5593, 0.7961], ["H", "4e", 0.3797, 0.6149, 0.4405], ["H", "4e", 0.4194, 0.069, 0.8319], ["Sn", "4e", 0.2261, 0.6524, 0.1129], ["C", "4e", 0.1144, 0.208, 0.1954], ["C", "4e", 0.2608, 0.0144, 0.2437], ["C", "4e", 0.3014, 0.2154, 0.1248], ["C", "4e", 0.4491, 0.011, 0.1733], ["C", "4e", 0.4699, 0.113, 0.1133], ["P", "4e", 0.3257, 0.1462, 0.5525], ["O", "4e", 0.1621, 0.1695, 0.4573], ["O", "4e", 0.2096, 0.0432, 0.6133], ["O", "4e", 0.3741, 0.6309, 0.9649]], "relaxed_in": "r²SCAN+rVV10", "starting_structure": "a measured one from the Crystallography Open Database"}, "ground_state": {"method": "r²SCAN+rVV10", "program": "dft", "energy_above_hull_meV_per_atom": 174, "magnetic_order": "none"}, "notes_on_the_results": {"notes": ["Every transition is moved up by 0.83 eV, which makes the least direct gap 3.91 eV, as in HSE06. That is also its band gap, to within 0.02 eV.", "The transition across r²SCAN+rVV10's least direct gap, at a point near k = (0.1, 0, 0.46), is weak: its Kane energy 2|p|²/m is 0.02 eV, as a mean over polarisations. The first transition at that point whose mean Kane energy is 1 eV or more lies 1.48 eV higher.", "Some polarisation reaches 1 per μm at 3.95 eV, and at 4.07 eV all of them do, a spread of 0.12 eV. The first polarisation lies at 37° from a and the last at 43° from a, 80° apart.", "Up to 11 eV, the mean ε₂, smoothed by 0.1 eV, has peaks of 0.57 at 4.2 eV, 4.0 at 6.1 eV, 5.4 at 6.9 eV and 1.6 at 8.9 eV."]}, "run_times": {"this_property": ["HSE06 single point with band energies (60 atoms, 8 k-points, bands at 7 k-points): 37 s on 32 vCPUs (AMD EPYC).", "r²SCAN+rVV10 single point with independent-particle optics (60 atoms, 30 k-points, 297 bands, k·p interpolation between the k-points): 63 s on 16 vCPUs (AMD EPYC).", "r²SCAN+rVV10 single point with independent-particle optics (60 atoms, 30 k-points, 1 k-point for the optics, 90 empty bands): 43 s on 16 vCPUs (AMD EPYC).", "Together these used 48 vCPU-minutes."]}}